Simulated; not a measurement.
{"subject": "ZnTe with N on 1.56% of the Te sites (2.8×10²⁰ cm⁻³)", "series": ["Dopants on 1.56% of the Te sites of ZnTe (2.8×10²⁰ cm⁻³)", "N on Te in ZnTe"], "host": {"name": "ZnTe", "space_group": "F-43m", "conventional_vectors_ang": {"a": [6.081, 0.0, 0.0], "b": [0.0, 6.081, 0.0], "c": [0.0, 0.0, 6.081]}, "about": "Its lattice was relaxed beforehand in our DFT code, with r²SCAN+rVV10.", "conduction_edge_at": "Γ", "valence_edge_at": "Γ"}, "cell": {"about": "One neutral dopant in a periodic cell with the undoped lattice, so the dopants form an ordered array, all of them substitutional, with no pairs, clusters or compensating defects. It doesn't show whether so much can be dissolved, or how much of it would be active in a real sample. In particular, one neutral dopant can't form a negative DX centre by taking another's electron.", "formula": "Zn64Te63N", "nearest_dopants_apart_ang": 17.2, "vectors_ang": [[0.0, 12.163, 12.163], [12.163, 0.0, 12.163], [12.163, 12.163, 0.0]]}, "structure": {"method": "r²SCAN in VASP 6.6.1 (our patched build), on a k-mesh of 3×3×3, through Γ, with our own optimiser. PBEsol first relaxed 6 starts with no symmetry in a cell of 64 atoms: the dopant on its site, with its neighbours moved out or in, with a bond broken in either of two ways, and shaken. r²SCAN then relaxed the lowest few there, each with the symmetry that it nearly had, and the best once more with no symmetry and a bond stretched. The lowest, and up to three others that might be lower at this concentration, were then relaxed in this cell. A form with less symmetry is taken only if it's lower by about 0.03 eV. In r²SCAN, a dopant whose valence differs from the replaced atom's began with a moment, and unless one is given lost it, or was lower without it. A hybrid's own relaxation, which wasn't run, might trap a carrier that this leaves free.", "site": "Te site, beside 4 Zn", "point_group": "-43m", "keeps_the_site's_symmetry": true, "dopant's_move_ang": 0.0, "bonds_ang": ["Zn 1.983", "Zn 1.983", "Zn 1.983", "Zn 1.983"], "the_replaced_atom's_bonds_ang": ["Zn 2.633", "Zn 2.633", "Zn 2.633", "Zn 2.633"], "atoms_near_the_dopant_ang": ["N 0.000 0.000 0.000", "Zn -1.145 1.145 1.145", "Zn 1.145 -1.145 1.145", "Zn -1.145 -1.145 -1.145", "Zn 1.145 1.145 -1.145", "Te 2.942 2.942 -0.031", "Te -2.942 -2.942 -0.031", "Te 2.942 -0.031 2.942", "Te 0.031 -2.942 2.942", "Te -2.942 -0.031 -2.942", "Te 0.031 2.942 -2.942", "Te -0.031 2.942 2.942", "Te -2.942 0.031 2.942", "Te -2.942 2.942 0.031", "Te -0.031 -2.942 -2.943", "Te 2.942 0.031 -2.943", "Te 2.942 -2.942 0.031"]}, "lattice_strain": {"method": "r²SCAN in VASP 6.6.1 (our patched build): the doped cell's stress, less the undoped cell's and corrected for the plane waves' cutoff and the forces left on its atoms, over the host's stiffness. This is the strain that would free the cell, to first order, averaged over the dopant's orientations. It includes the free carriers' own effect. The bands below are at the undoped lattice, and the gap's further change is the undoped host's under this strain, in r²SCAN.", "known_error": "Against measured lattices, for 17 dopants in Si, Ge, diamond, GaAs, GaSb and two oxides, the median error in the strain over the dopants' density was 0.25 Å³, or 9%, with every sign right, which passed our check. In those oxides, Nb's in SrTiO₃ was 1% too large, and Sn's in In₂O₃ 37% too small. It has no layered host.", "mean_linear_strain_percent": -0.429, "linear_strain_over_the_dopants'_density_ang3": -15.42, "gap's_further_change_eV": 0.066}, "bands": {"method": "Each method is a self-consistent run in VASP 6.6.1 (our patched build) on the structure above, with a Gaussian smearing of 0.08 eV and no spin–orbit coupling. Our own script unfolds its orbitals by projecting them on the host's Bloch states. A doped cell's band edge is where most of the weight of the host's edge state has gone, so the dopant's own states may lie in the gap beyond it. Where the dopant splits degenerate states, an edge or valley is the mean of those that fold onto one k-point of the cell. Changes are from the same cell with no dopant, and an edge's own shift is against the mean potential at the cores of the host's atoms beyond the dopant's neighbours. A share on an atom is that of the weight within all the atoms' spheres. Carriers count as free where over half of their orbital (or 35%, if that gives a whole number of them) lies on the host's few states nearest the edge, or nearly all on its nearest dozen, and the edge itself holds some. Two filled orbitals that share one such state evenly count as one. The plane waves reach 430 eV, with the PAW files N_GW, Te_GW and Zn_GW. The undoped host's Fermi surface for that many carriers comes from fine k-meshes of its primitive cell, in the same method, at 0 K, and gives the rigid bands' values. The unfolded band's shift and slope at 4 pairs of k-points then give the values with the dopant, and those with the same carriers in a uniform background in its place. Those points lie away from the array's Bragg planes, on HSE06's surface for the nearest of 0.5, 1, 2 or 3 carriers in the cell. An ordered array also slows an orbital just by mixing in the host's states that it folds nearby, as a random alloy wouldn't. So the slope is divided by that which the same mixture of up to 14 of the nearest would have in the rigid bands. The Fermi level and the edges keep the array's repulsion between those states, except among nearly level ones, whose mean is taken. The optical mass is ne²/ε₀ωp², with ωp unscreened, so a measured plasma edge lies lower by about √ε∞. It has no enhancement by phonons. None of these functionals has the carriers' dynamical screening, which narrows a real doped crystal's gap, and only the hybrid has part of their exchange. The absorption edge is the lowest vertical transition that the carriers don't block, whether or not it's allowed, with no excitons or band tails. The band that holds no carriers is taken to shift as its edge does. The array folds host states near the valence edge onto each other, and the dopant's self-consistent potential mixes them. The scattering potential is the root-mean-square matrix element between those that first become nearly level, about 0.14 eV from the edge and 0.45 Å⁻¹ apart, times the cell's volume. Where a second band is nearly level at the same wavevector, the mean includes the element with it too, which may be zero by symmetry. In the Born approximation the rate of scattering between them goes as its square. It isn't a mobility, and says nothing of scattering between other states. It's left out where the dopant mixes them strongly with further levels.", "known_error": "The masses missed our check against measured plasma energies: for 10 pairs of host and dopant, HSE06's median error was 32%, and the meta-GGAs' 19 to 34%. In HSE06, Mo in In₂O₃ got no mass, and counts as a miss. P in Ge was within 1%, Sn in In₂O₃ about 10% too light, C in GaAs 45% too heavy, and Nb in SrTiO₃ 65% too light. Two labs' masses for Al in ZnO themselves differ by a factor of 1.8. The rise of the absorption edge, or of the Fermi level over the valence edge, missed our check: for 10 donors in oxides and GaN, HSE06's was always above the measured one, by a median of 0.24 eV, or 82%, and the meta-GGAs' by 0.23 to 0.29 eV. It had the right order in 39 of the 41 pairs of one lab's samples that differ by over 0.05 eV. The gap's narrowing by carriers missed our check: for Si in β-Ga₂O₃ and Zn in GaAs, HSE06 gave only about 12% of that inferred from measurements, and the meta-GGAs about 5%. In our tests on F in ZnO and Al in Si, a cutoff of 620 eV with finer grids moved the meta-GGAs' change of gap, Fermi level and mass by at most 1%. For Al in 54 atoms of Si, a finer k-mesh moved HSE06's by 3%, 1% and under 1%. The array's shape matters. For 147 dopants in two shapes of cell, scaled to one concentration, r²SCAN's change of gap differed by a median of 0.012 eV (28% of it), and for one in ten by over 0.04 eV, or more than its own size. Between two shapes of cell, for 120 donors and acceptors in r²SCAN, the dopant's effect on the Fermi level differed by a median of 0.006 eV (2% of its depth), and for one in ten by over 0.04 eV (9%). Its effect on the mass differed by under 4% of the mass for nine in ten. ", "r²SCAN, a meta-GGA": {"k_mesh": "3×3×3, through Γ", "spin": "It was run without spin.", "outcome": "Each dopant gives 1 free hole to the host's valence band, or 2.8×10²⁰ cm⁻³.", "undoped_gap_eV": 1.861, "gap_change_eV": -0.322, "conduction_edge": {"shift_eV": -0.327, "weight_kept_percent": 53, "on_the_dopant_percent": 4.8, "split_between": [{"shift_eV": -0.327, "weight_percent": 53}, {"shift_eV": 0.203, "weight_percent": 41}]}, "valence_edge": {"shift_eV": -0.005, "weight_kept_percent": 97, "on_the_dopant_percent": 0.7}, "next_valleys": [{"band": "conduction", "at": "L", "from_the_edge_when_undoped_eV": 0.355, "change_eV": 0.323}], "free_holes": {"with_the_dopant": {"fermi_level_below_the_valence_edge_eV": 0.094, "fermi_level_below_the_conduction_edge_eV": 1.633, "optical_mass_in_electron_masses": 0.516, "unscreened_plasma_energy_eV": 0.862}, "undoped_in_a_uniform_background": {"gap_change_eV": 0.005, "fermi_level_below_the_valence_edge_eV": 0.102, "absorption_edge's_rise_eV": 0.184, "optical_mass_in_electron_masses": 0.498, "unscreened_plasma_energy_eV": 0.877}, "undoped_with_rigid_bands": {"fermi_level_below_the_valence_edge_eV": 0.102, "absorption_edge's_rise_eV": 0.179, "optical_mass_in_electron_masses": 0.497, "unscreened_plasma_energy_eV": 0.878, "states_at_the_fermi_level_per_eV_cm3": 4.2e+21}, "rigid_bands'_change_with_spin_orbit_coupling": {"fermi_level's_depth_eV": 0.095, "optical_mass_percent": 7}}, "band_at_the_fermi_surface": {"slope_over_the_undoped_band's": 0.96, "at_each_pair_of_k_points": [0.96, 0.96, 0.97, 0.97], "with_only_the_seven_nearest_put_down_to_the_array": 0.96, "with_the_array's_own_slowing": 0.95, "weight_kept_percent": 96, "on_the_dopant_percent": 0.7, "mostly_in_its_shell": "p", "on_the_replaced_atom_when_undoped_percent": 1.3}, "scattering_potential_for_holes_eV_ang3": 6.0}, "TASK, a meta-GGA made for band gaps": {"k_mesh": "3×3×3, through Γ", "spin": "It was run without spin.", "outcome": "Each dopant gives 1 free hole to the host's valence band, or 2.8×10²⁰ cm⁻³.", "undoped_gap_eV": 2.624, "conduction_edge": {"note": "It isn't well defined, since the dopant spreads its weight over levels that lie well apart.", "split_between": [{"shift_eV": -0.425, "weight_percent": 42}, {"shift_eV": 0.148, "weight_percent": 51}]}, "valence_edge": {"shift_eV": -0.005, "weight_kept_percent": 97, "on_the_dopant_percent": 0.8}, "next_valleys": [{"band": "conduction", "at": "L", "from_the_edge_when_undoped_eV": 0.262, "change_eV": null}], "free_holes": {"with_the_dopant": {"fermi_level_below_the_valence_edge_eV": 0.097, "optical_mass_in_electron_masses": 0.516, "unscreened_plasma_energy_eV": 0.862}, "undoped_in_a_uniform_background": {"gap_change_eV": 0.0, "fermi_level_below_the_valence_edge_eV": 0.104, "absorption_edge's_rise_eV": 0.176, "optical_mass_in_electron_masses": 0.497, "unscreened_plasma_energy_eV": 0.878}, "undoped_with_rigid_bands": {"fermi_level_below_the_valence_edge_eV": 0.104, "absorption_edge's_rise_eV": 0.177, "optical_mass_in_electron_masses": 0.497, "unscreened_plasma_energy_eV": 0.878, "states_at_the_fermi_level_per_eV_cm3": 4.1e+21}}, "band_at_the_fermi_surface": {"slope_over_the_undoped_band's": 0.96, "at_each_pair_of_k_points": [0.96, 0.96, 0.97, 0.97], "with_only_the_seven_nearest_put_down_to_the_array": 0.96, "with_the_array's_own_slowing": 0.95, "weight_kept_percent": 96, "on_the_dopant_percent": 0.7, "mostly_in_its_shell": "p", "on_the_replaced_atom_when_undoped_percent": 1.3}, "scattering_potential_for_holes_eV_ang3": 5.0}, "LAK, a meta-GGA made for gaps and bonding": {"k_mesh": "3×3×3, through Γ", "spin": "It was run without spin.", "outcome": "Each dopant gives 1 free hole to the host's valence band, or 2.8×10²⁰ cm⁻³.", "undoped_gap_eV": 2.135, "conduction_edge": {"note": "It isn't well defined, since the dopant spreads its weight over levels that lie well apart.", "split_between": [{"shift_eV": -0.387, "weight_percent": 44}, {"shift_eV": 0.146, "weight_percent": 49}]}, "valence_edge": {"shift_eV": -0.002, "weight_kept_percent": 97, "on_the_dopant_percent": 0.8}, "next_valleys": [{"band": "conduction", "at": "L", "from_the_edge_when_undoped_eV": 0.255, "change_eV": null}], "free_holes": {"with_the_dopant": {"fermi_level_below_the_valence_edge_eV": 0.095, "optical_mass_in_electron_masses": 0.524, "unscreened_plasma_energy_eV": 0.855}, "undoped_in_a_uniform_background": {"gap_change_eV": 0.001, "fermi_level_below_the_valence_edge_eV": 0.102, "absorption_edge's_rise_eV": 0.18, "optical_mass_in_electron_masses": 0.506, "unscreened_plasma_energy_eV": 0.87}, "undoped_with_rigid_bands": {"fermi_level_below_the_valence_edge_eV": 0.102, "absorption_edge's_rise_eV": 0.179, "optical_mass_in_electron_masses": 0.505, "unscreened_plasma_energy_eV": 0.871, "states_at_the_fermi_level_per_eV_cm3": 4.2e+21}}, "band_at_the_fermi_surface": {"slope_over_the_undoped_band's": 0.96, "at_each_pair_of_k_points": [0.96, 0.96, 0.97, 0.97], "with_only_the_seven_nearest_put_down_to_the_array": 0.96, "with_the_array's_own_slowing": 0.95, "weight_kept_percent": 96, "on_the_dopant_percent": 0.7, "mostly_in_its_shell": "p", "on_the_replaced_atom_when_undoped_percent": 1.3}, "scattering_potential_for_holes_eV_ang3": 6.0}, "no_result": {"HSE06": "It wasn't run in this cell."}}, "run_times": ["PBEsol relaxation of a doped cell in VASP, 6 runs (64 atoms): 467 to 1,241 s each on 16 vCPUs (AMD EPYC, Intel Xeon).", "r²SCAN relaxation of a doped cell in VASP, 3 runs (64 to 128 atoms): 1,653 to 15,498 s each on 32 vCPUs (AMD EPYC).", "r²SCAN bands of the doped cell in VASP (128 atoms): 3,989 s on 32 vCPUs (AMD EPYC).", "r²SCAN bands of the undoped cell in VASP (128 atoms): 4,540 s on 32 vCPUs (AMD EPYC).", "r²SCAN bands of the undoped cell with carriers in a uniform background in VASP (128 atoms): 3,368 s on 32 vCPUs (AMD EPYC).", "TASK bands of the doped cell in VASP (128 atoms): 7,801 s on 32 vCPUs (AMD EPYC).", "TASK bands of the undoped cell in VASP (128 atoms): 17,679 s on 32 vCPUs (AMD EPYC).", "TASK bands of the undoped cell with carriers in a uniform background in VASP (128 atoms): 21,939 s on 32 vCPUs (AMD EPYC).", "LAK bands of the doped cell in VASP (128 atoms): 5,679 s on 32 vCPUs (AMD EPYC).", "LAK bands of the undoped cell in VASP (128 atoms): 4,153 s on 32 vCPUs (AMD EPYC).", "LAK bands of the undoped cell with carriers in a uniform background in VASP (128 atoms): 3,407 s on 32 vCPUs (AMD EPYC).", "r²SCAN stress of the doped cell in VASP (128 atoms): 7,196 s on 60 vCPUs (AMD EPYC).", "r²SCAN stress of the undoped cell in VASP (128 atoms): 4,585 s on 60 vCPUs (Intel Xeon)."]}